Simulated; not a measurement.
{"material": "amorphous SiO₂/largely crystalline HfO₂ with an oxide layer of 50% Ce and 50% Sr", "family": "dipole layers between amorphous silica and largely crystalline hafnia", "design": {"dopant": "Sr", "codopant": "Ce", "share": 50}, "added_cations_1e14_per_cm2": {"Ce": 3.63, "Sr": 3.63}, "method": "Learned potentials made this structure. NEP89 quenched the two films, and PET-MAD relaxed them, and then, with every mass set to 25 u, melted the middle of the stack at 5000 K, held it at 3200 K for 4.5 ps, cooled it to 1400 K in 9 ps and then to 100 K, and relaxed it. r²SCAN at 500 eV (PAW, Γ point, dipole correction) then relaxed it for up to 12 steps, towards 0.12 eV/Å. Atoms tagged 0 stayed where the potentials put them, and those tagged 2 moved as one body. The undoped stacks' and crystalline oxides' values were calculated beforehand in the DFT code, with the same PAW files. A threshold shift is the vacuum step of a blank, which is the same stack with a layer of HfO₂, less this stack's.", "check_against_measurements": "This method missed its check: for six elements, differences between mean shifts were 0.32 V off, where 0.25 was allowed and predicting no change gives 0.44. That supports a large change's direction, and not its size. The other quantities are unchecked. No measured shift was compared for Ce. Measured with Sr alone, in other stacks: the most negative of five caps of unknown dose (Kirsch et al., Applied Physics Letters, 2008), whose shifts were 0.25 to 0.6 V in size (Sivasubramani et al., VLSI Symposium 2007).", "limits": "There is no silicon channel, gate metal or fixed charge, and the layer was put at the interface by hand. The potentials have no explicit long-range electrostatics. PET-MAD's energies favour large dipoles more than r²SCAN's do, so it probably exaggerates differences between layers. The slab's free faces can set its gap. The melt's height is fixed by an assumed volume for each oxide, which the added thickness mostly repeats.", "note": "This is one small glass. Its step scatters from glass to glass by 0.6 to 1.2 V, depending on the layer, so only the mean of many is a prediction. A state's shares are as the DFT code divides it among the atoms, and another division would give other shares.", "zero_of_the_shifts": "The blank only adds HfO₂ to HfO₂, which should shift nothing, yet its vacuum step lies 0.26 ± 0.05 V from that of the stack with no layer, for an unknown cause. So the zero of these shifts is unsure by about that much, and those from the blank were mostly more negative than the measured ones.", "threshold_shift_of_all_cells_V": {"mean": -0.709, "standard_error": 0.071, "cells": 123, "mean_from_the_stack_with_no_layer": -0.44}, "r2SCAN": {"vacuum_step_hafnia_less_silica_eV": -0.744, "slab_gap_eV": 1.485, "highest_filled_state_shares": {"O": 0.95, "Si": 0.0, "Hf": 0.05, "Ce": 0.0, "Sr": 0.0}, "lowest_empty_state_shares": {"O": 0.05, "Si": 0.0, "Hf": 0.0, "Ce": 0.95, "Sr": 0.0}, "threshold_shift_V": -0.878, "largest_force_left_eV_per_angstrom": 0.103, "dopants": {"Ce": {"effective_coordination_number": 5.32, "oxygen_bond_angstrom": 2.251, "share_of_its_oxygens_on_Si": 0.3, "share_of_its_oxygens_on_Hf": 0.75}, "Sr": {"effective_coordination_number": 5.37, "oxygen_bond_angstrom": 2.53, "share_of_its_oxygens_on_Si": 0.41, "share_of_its_oxygens_on_Hf": 0.68}}, "Si_O_Si_bridges": 41, "oxygens_on_one_Si": 14, "O_O_bonds": 0}, "structure_from_the_learned_potentials": {"cell_angstrom": [10.5, 10.5, 29.0], "elements": "O Si O Si O O O Si Si Si Si O O O O O O O Si O O O O O O O O Si Si O O O Si Si Si Si O O O O O Si O Si Si O O Si O O O Si Si Si O O Si O O O O O O O O O O Si Si O O Si O O O O Hf O Hf O Hf O O O O O O O Hf O O O O Hf O Hf Hf Hf Hf Hf O O O O O O O O Hf Hf O O O O O O O O Hf Hf O O Hf O Hf O O Hf O Hf O Hf O O Hf O Hf O Hf Hf O Hf O O O Ce O O O Sr O O O Sr Ce O Sr O O Sr O Ce Ce O", "tags": "11100011011101111000110011011101001011001111000111100000000100000100000112211211111112122112122122112222121111211122211212222222211211212212112211111111111111111111", "positions_angstrom": [[9.952, 2.72, 10.997], [2.076, 10.014, 15.557], [6.837, 2.549, 9.968], [8.991, 2.382, 6.341], [5.299, 9.043, 7.24], [9.316, 6.219, 5.255], [2.051, 8.734, 14.546], [9.215, 1.299, 11.31], [4.609, 7.704, 7.823], [1.715, 5.474, 11.1], [6.917, 8.235, 14.419], [1.944, 9.702, 9.885], [9.418, 9.768, 7.603], [7.58, 6.793, 14.564], [6.902, 5.672, 9.608], [4.346, 5.176, 9.506], [5.533, 3.114, 12.294], [3.86, 3.095, 8.129], [1.38, 1.75, 6.7], [6.755, 5.609, 5.248], [2.683, 5.467, 12.404], [4.905, 7.664, 9.429], [10.026, 8.776, 5.254], [5.055, 3.831, 5.989], [7.995, 4.174, 11.815], [8.762, 0.771, 9.837], [8.08, 2.36, 7.695], [5.451, 6.196, 10.09], [9.507, 4.275, 11.115], [0.255, 5.066, 11.773], [10.437, 7.407, 7.453], [9.878, 0.307, 12.338], [5.292, 5.45, 5.921], [2.692, 6.386, 6.272], [2.548, 0.69, 9.445], [8.342, 5.941, 8.881], [5.442, 6.498, 11.646], [9.42, 5.13, 9.732], [0.071, 2.704, 6.614], [8.96, 0.892, 5.637], [2.02, 4.407, 9.876], [0.714, 8.272, 13.701], [1.768, 6.968, 10.386], [1.166, 8.476, 10.592], [9.948, 10.167, 6.105], [8.339, 5.241, 7.44], [8.464, 3.611, 5.422], [7.587, 1.495, 8.968], [7.8, 1.603, 12.164], [1.117, 8.644, 12.184], [7.154, 9.117, 13.041], [4.161, 2.634, 6.606], [5.199, 0.071, 7.755], [8.218, 5.172, 5.821], [0.951, 0.298, 6.102], [2.693, 2.35, 5.935], [10.4, 7.28, 5.822], [2.547, 5.174, 7.365], [3.906, 0.121, 8.734], [10.207, 8.537, 9.916], [8.208, 7.57, 8.722], [5.4, 6.366, 7.288], [3.919, 6.022, 5.238], [6.625, 0.3, 8.463], [1.715, 1.569, 8.264], [2.816, 1.47, 10.829], [4.995, 1.237, 6.629], [9.597, 8.398, 8.453], [3.162, 4.442, 8.693], [3.12, 7.67, 7.166], [1.366, 6.71, 5.42], [6.92, 2.875, 11.57], [1.963, 6.306, 16.334], [1.854, 9.797, 23.758], [1.855, 6.299, 23.762], [1.604, 3.388, 13.912], [1.533, 6.243, 18.346], [1.852, 2.796, 23.758], [6.272, 8.108, 19.373], [2.156, 3.552, 16.515], [4.307, 3.741, 16.381], [0.997, 9.892, 16.752], [2.536, 4.772, 19.392], [8.001, 9.112, 19.262], [7.455, 9.365, 15.481], [4.259, 4.549, 21.748], [5.681, 8.089, 17.542], [9.509, 4.554, 21.747], [3.005, 8.047, 23.334], [5.538, 6.304, 20.094], [5.442, 9.837, 20.014], [9.512, 8.046, 21.749], [4.303, 2.21, 15.076], [3.001, 1.047, 23.331], [6.78, 1.049, 21.945], [4.514, 4.606, 19.558], [0.419, 9.797, 22.229], [5.67, 6.298, 22.233], [1.739, 9.571, 18.523], [9.52, 7.891, 19.638], [9.506, 1.053, 21.746], [1.534, 4.549, 21.944], [9.545, 9.801, 23.697], [9.543, 2.801, 23.698], [0.315, 6.281, 20.15], [9.547, 6.298, 23.704], [3.892, 2.931, 18.276], [2.815, 7.892, 18.499], [8.572, 0.022, 13.96], [1.673, 2.95, 18.503], [6.784, 4.55, 21.942], [0.281, 2.927, 20.07], [4.536, 5.432, 17.653], [9.642, 3.939, 15.567], [4.255, 1.048, 21.748], [7.106, 6.298, 23.761], [4.296, 9.8, 23.706], [2.696, 0.806, 18.983], [9.378, 4.573, 19.562], [8.251, 1.049, 23.33], [0.125, 7.729, 17.995], [4.296, 6.296, 23.702], [8.255, 8.048, 23.332], [1.539, 8.048, 21.942], [3.002, 4.546, 23.332], [7.103, 2.8, 23.759], [6.786, 8.047, 21.944], [5.666, 2.8, 22.232], [7.105, 9.797, 23.759], [4.718, 1.167, 19.277], [0.319, 9.655, 19.951], [5.667, 9.797, 22.233], [5.509, 2.847, 20.129], [5.27, 8.105, 14.585], [0.416, 2.799, 22.229], [8.27, 6.334, 19.312], [8.253, 4.549, 23.332], [1.53, 1.048, 21.942], [0.64, 2.448, 15.51], [0.418, 6.3, 22.232], [6.323, 3.958, 15.97], [2.042, 5.26, 14.326], [4.261, 8.054, 21.751], [4.293, 2.798, 23.701], [5.804, 1.055, 17.598], [5.438, 0.266, 15.534], [3.497, 9.784, 16.357], [3.961, 5.246, 14.956], [9.51, 1.292, 15.19], [9.525, 6.652, 15.91], [9.892, 8.944, 14.305], [0.212, 4.701, 18.073], [8.267, 3.247, 18.587], [9.088, 1.008, 19.363], [3.413, 1.959, 12.969], [1.858, 0.893, 14.752], [4.941, 8.818, 11.946], [0.317, 1.927, 17.491], [0.609, 6.674, 13.985], [6.046, 5.213, 13.569], [4.371, 0.246, 13.311], [8.008, 2.815, 16.345], [4.072, 7.308, 16.444], [7.033, 1.35, 14.793]]}, "structure_after_r2SCAN": {"cell_angstrom": [10.5, 10.5, 29.0], "elements": "O Si O Si O O O Si Si Si Si O O O O O O O Si O O O O O O O O Si Si O O O Si Si Si Si O O O O O Si O Si Si O O Si O O O Si Si Si O O Si O O O O O O O O O O Si Si O O Si O O O O Hf O Hf O Hf O O O O O O O Hf O O O O Hf O Hf Hf Hf Hf Hf O O O O O O O O Hf Hf O O O O O O O O Hf Hf O O Hf O Hf O O Hf O Hf O Hf O O Hf O Hf O Hf Hf O Hf O O O Ce O O O Sr O O O Sr Ce O Sr O O Sr O Ce Ce O", "tags": "11100011011101111000110011011101001011001111000111100000000100000100000112211211111112122112122122112222121111211122211212222222211211212212112211111111111111111111", "positions_angstrom": [[10.113, 2.8, 10.786], [2.394, 10.249, 15.265], [6.904, 2.525, 9.964], [8.991, 2.382, 6.341], [5.299, 9.043, 7.24], [9.316, 6.219, 5.255], [2.33, 8.912, 14.347], [9.434, 1.365, 11.144], [4.609, 7.704, 7.823], [1.798, 5.582, 11.042], [7.25, 8.462, 14.241], [1.902, 9.76, 9.826], [9.418, 9.768, 7.603], [7.857, 7.011, 14.471], [6.916, 5.635, 9.611], [4.359, 5.184, 9.51], [5.76, 3.23, 12.263], [3.86, 3.095, 8.129], [1.38, 1.75, 6.7], [6.755, 5.609, 5.248], [2.804, 5.7, 12.292], [4.927, 7.669, 9.413], [10.026, 8.776, 5.254], [5.055, 3.831, 5.989], [8.187, 4.208, 11.748], [8.854, 0.779, 9.748], [8.08, 2.36, 7.695], [5.47, 6.209, 10.078], [9.676, 4.341, 11.02], [0.352, 5.165, 11.743], [10.437, 7.407, 7.453], [10.189, 0.42, 12.149], [5.292, 5.45, 5.921], [2.692, 6.386, 6.272], [2.557, 0.711, 9.426], [8.342, 5.941, 8.881], [5.542, 6.61, 11.607], [9.513, 5.221, 9.676], [0.071, 2.704, 6.614], [8.96, 0.892, 5.637], [2.045, 4.422, 9.886], [0.939, 8.355, 13.657], [1.787, 7.006, 10.205], [1.191, 8.495, 10.513], [9.948, 10.167, 6.105], [8.339, 5.241, 7.44], [8.464, 3.611, 5.422], [7.622, 1.475, 8.948], [8.062, 1.664, 12.072], [1.212, 8.595, 12.097], [7.542, 9.27, 12.837], [4.161, 2.634, 6.606], [5.199, 0.071, 7.755], [8.218, 5.172, 5.821], [0.951, 0.298, 6.102], [2.693, 2.35, 5.935], [10.4, 7.28, 5.822], [2.547, 5.174, 7.365], [3.906, 0.121, 8.734], [10.198, 8.551, 9.915], [8.208, 7.57, 8.722], [5.4, 6.366, 7.288], [3.919, 6.022, 5.238], [6.625, 0.3, 8.463], [1.715, 1.569, 8.264], [2.906, 1.518, 10.767], [4.995, 1.237, 6.629], [9.597, 8.398, 8.453], [3.162, 4.442, 8.693], [3.12, 7.67, 7.166], [1.366, 6.71, 5.42], [7.121, 2.912, 11.529], [2.5, 6.639, 16.164], [2.294, 10.266, 23.428], [2.295, 6.768, 23.432], [1.967, 3.552, 13.647], [1.945, 6.719, 18.129], [2.292, 3.265, 23.428], [6.649, 8.591, 19.061], [2.511, 3.965, 16.121], [4.729, 4.024, 16.101], [1.329, 10.323, 16.468], [2.988, 5.247, 19.067], [8.4, 9.546, 18.948], [7.756, 9.615, 15.291], [4.699, 5.018, 21.418], [6.029, 8.606, 17.245], [9.948, 5.023, 21.417], [3.444, 8.516, 23.003], [5.991, 6.757, 19.76], [5.864, 10.313, 19.709], [9.952, 8.515, 21.419], [4.61, 2.414, 14.914], [3.441, 1.516, 23.0], [7.219, 1.518, 21.615], [4.965, 5.055, 19.246], [0.858, 10.266, 21.898], [6.109, 6.767, 21.902], [2.166, 9.986, 18.2], [9.927, 8.34, 19.304], [9.945, 1.522, 21.416], [1.974, 5.018, 21.614], [9.985, 10.27, 23.366], [9.983, 3.27, 23.368], [0.713, 6.727, 19.839], [9.986, 6.767, 23.374], [4.225, 3.342, 18.0], [3.247, 8.3, 18.259], [8.906, 0.2, 13.793], [2.055, 3.454, 18.163], [7.223, 5.019, 21.612], [0.723, 3.397, 19.746], [5.104, 5.761, 17.321], [9.986, 4.114, 15.296], [4.695, 1.517, 21.418], [7.546, 6.767, 23.431], [4.736, 10.268, 23.376], [3.138, 1.171, 18.679], [9.794, 4.994, 19.248], [8.69, 1.518, 23.0], [0.554, 8.172, 17.68], [4.736, 6.765, 23.371], [8.695, 8.517, 23.002], [1.978, 8.517, 21.612], [3.441, 5.015, 23.002], [7.542, 3.269, 23.429], [7.226, 8.516, 21.614], [6.105, 3.269, 21.902], [7.544, 10.266, 23.429], [5.108, 1.616, 19.011], [0.741, 10.088, 19.623], [6.106, 10.266, 21.903], [5.944, 3.311, 19.79], [5.597, 8.393, 14.345], [0.856, 3.268, 21.899], [8.759, 6.744, 18.817], [8.693, 5.018, 23.002], [1.97, 1.517, 21.611], [0.975, 2.651, 15.242], [0.858, 6.768, 21.902], [6.722, 4.189, 15.656], [2.369, 5.414, 14.271], [4.701, 8.523, 21.421], [4.732, 3.267, 23.37], [6.2, 1.497, 17.319], [5.754, 0.499, 15.334], [3.798, 10.045, 16.092], [4.344, 5.481, 14.68], [9.865, 1.486, 14.996], [9.714, 6.724, 15.913], [10.162, 9.112, 14.241], [0.635, 5.139, 17.748], [8.701, 3.646, 18.292], [9.54, 1.419, 19.076], [3.671, 2.13, 12.801], [2.198, 1.096, 14.406], [5.298, 9.008, 11.779], [0.743, 2.302, 17.236], [0.858, 6.785, 14.054], [6.476, 5.377, 13.391], [4.727, 0.436, 13.151], [8.351, 2.983, 16.11], [4.49, 7.591, 16.182], [7.392, 1.574, 14.597]]}, "run_times": ["melt and quench of 2 cells with the learned potential PET-MAD, 64 runs (164 atoms): 2,319 to 6,924 s each on 4 vCPUs (AMD EPYC, Intel Xeon).", "r²SCAN relaxation, 128 runs (164 atoms): 512 to 8,379 s each on 16 vCPUs (AMD EPYC, Intel Xeon).", "HSE06 single point, 4 runs (164 atoms): 915 to 1,430 s each on 16 vCPUs (Intel Xeon)."]}